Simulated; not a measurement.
{"formula": "Hf", "space_group": "P6/mmm", "property": "lattice thermal conductivity", "of": {"temperature_K": 600}, "method": {"name": "the phonons' Boltzmann equation with three-phonon, four-phonon and isotope scattering but none by electrons, and wave-like tunnelling between branches, on forces from r²SCAN", "program": "The DFT code, phono3py 4.13 and FourPhonon 1.3, with our own scripts for the force constants", "known_error": "In our test on six metals, against the lattice's part in published calculations that have the electrons' scattering, three came within 15% and three were about 2 to 4 times too high, and four carbides and nitrides that we checked for their high values were 4 to 9 times too high."}, "notes": ["The conductivity is a mean over directions, for the perfect lattice as it is at 0 K, whether or not that survives to this temperature.", "The force constants were fitted to the forces in 78 randomly displaced supercells.", "In r²SCAN the crystal has no gap, or one of under 0.1 eV. Heat that electrons carry, which is most of a good metal's, is left out, and so is their scattering of phonons. In our test, InAs, InSb and black phosphorus, whose calculated gaps are under 0.1 eV, came within 13% of their measured conductivities. Cu, TiC and θ-TaN came within 15% of the lattice's part in published calculations that have that scattering, but W was 4 times as high. Al was about 2 to 3.5 times as high as published even without it. TiN, HfN, TaC and NbC, which were checked for their high values, were 4 to 9 times as high as published lattice parts.", "The strongest bonds set the cubic forces' share, which says little of a loosely held atom.", "The carriers' medians are weighted by the heat that each mode carries, and that of the free path needn't be the product of the other two. These medians follow whichever modes still carry the heat, so more scattering can raise them.", "The carriers' speed along a direction is only its part that way, and the figures that name no direction are of the mean.", "Branches are counted from the lowest at each wavevector.", "The phonons' mesh has 5,625 wavevectors, and a listed mode's share of the heat is that of all its equivalent wavevectors together. The modes nearest Γ also stand for the longer waves that the mesh misses, so their shares, and those of the lowest frequencies, depend on the mesh. The four-phonon rates are sampled at random, so the lifetime and share of a mode that is scattered mostly that way can be far off.", "Tunnelling between branches is in the conductivity, and is left out of the shares of the heat and of the medians. Tunnelling isn't calculated again for any figure in grains, with one isotope or without four-phonon scattering.", "The grains' walls are taken to scatter every phonon.", "The heat capacity and the diffusivity too are the vibrations' alone.", "The supercells' electrons are smeared by 0.2 eV, which weakens any anomaly that comes from the Fermi surface.", "Wavevectors q are in the reciprocal axes of the conventional cell.", "The values leave out spin–orbit coupling."], "caution": "Some of these results are doubtful; see the notes after them.", "structure": {"cell": {"a": 4.974, "c": 3.089}, "sites": [["Hf", "1a", 0, 0, 0], ["Hf", "2d", "1/3", "2/3", 0.5]], "relaxed_in": "r²SCAN", "starting_structure": "a calculated one from the Open Quantum Materials Database"}, "values": {"conductivity_W_per_m_K": 4.5, "conductivity_by_axis_W_per_m_K": {"a": 3.1, "b": 3.1, "c": 7.4}, "isotopically_pure_conductivity_W_per_m_K": 4.5, "conductivity_in_100_nm_grains_W_per_m_K": 3.6, "lattice_thermal_diffusivity_mm2_per_s": 2.4, "isochoric_heat_capacity_MJ_per_m3_K": 1.87, "heat_carriers": {"median_free_path_nm": 13, "median_speed_km_per_s": 2.0, "median_lifetime_ps": 6.7, "percent_of_heat_capacity_that_carries_half_the_heat": 5.7}, "heat_carriers_along_the_best_direction": {"median_speed_km_per_s": 1.8, "median_lifetime_ps": 7.6, "percent_of_heat_capacity_that_carries_half_the_heat": 3.4}, "heat_carriers_along_the_worst_direction": {"median_speed_km_per_s": 1.4, "median_lifetime_ps": 5.7, "percent_of_heat_capacity_that_carries_half_the_heat": 2.7}, "frequency_below_which_heat_is_carried_cm-1": {"50%": 91, "90%": 123}, "percent_of_heat_by_frequency_cm-1": {"0 to 20": 11, "20 to 40": 12, "40 to 60": 10, "60 to 80": 9, "80 to 100": 20, "100 to 120": 26, "120 to 140": 10, "over 140": 2}, "percent_of_heat_by_branch": {"1": 10, "2": 16, "3": 18, "4": 14, "5": 19, "6": 13, "7 to 9": 10}, "modes_that_carry_the_most_heat": [{"branch": 3, "at": "q = (1/15, 0, 0)", "equivalent_wavevectors": 6, "frequency_cm-1": 20, "speed_km_per_s": 3.8, "lifetime_ps": 67, "percent_of_heat": 2.7}, {"branch": 3, "at": "q = (0, 0, 1/25)", "equivalent_wavevectors": 2, "frequency_cm-1": 19, "speed_km_per_s": 4.3, "lifetime_ps": 120, "percent_of_heat": 2.0}, {"branch": 2, "at": "q = (1/15, 0, 1/25)", "equivalent_wavevectors": 12, "frequency_cm-1": 17, "speed_km_per_s": 2.6, "lifetime_ps": 59, "percent_of_heat": 1.8}, {"branch": 3, "at": "q = (1/15, 0, 1/25)", "equivalent_wavevectors": 12, "frequency_cm-1": 25, "speed_km_per_s": 3.7, "lifetime_ps": 27, "percent_of_heat": 1.7}, {"branch": 3, "at": "q = (1/15, 0, 2/25)", "equivalent_wavevectors": 12, "frequency_cm-1": 40, "speed_km_per_s": 3.9, "lifetime_ps": 22, "percent_of_heat": 1.3}, {"branch": 2, "at": "q = (1/15, 0, 0)", "equivalent_wavevectors": 6, "frequency_cm-1": 11, "speed_km_per_s": 2.0, "lifetime_ps": 97, "percent_of_heat": 1.1}, {"branch": 1, "at": "q = (1/15, 0, 1/25)", "equivalent_wavevectors": 12, "frequency_cm-1": 14, "speed_km_per_s": 2.0, "lifetime_ps": 52, "percent_of_heat": 1.1}, {"branch": 1, "at": "q = (1/15, 0, 0)", "equivalent_wavevectors": 6, "frequency_cm-1": 10, "speed_km_per_s": 2.0, "lifetime_ps": 76, "percent_of_heat": 0.9}], "heat_capacity_weighted_anharmonic_linewidth_percent_of_frequency": 2.9, "cubic_forces_at_classical_thermal_displacements_percent_of_harmonic": 18, "four_phonon_percent_of_heat_carrying_phonons_scattering": 19, "tunnelling_percent_of_conductivity": 2}, "ground_state": {"method": "r²SCAN", "program": "dft", "energy_above_hull_meV_per_atom": 34, "magnetic_order": "none"}, "notes_on_the_results": {"notes": ["Its phonons live so long that scattering by electrons, which is left out, may well dominate. So the conductivity may be several times too high, and fall too fast with temperature.", "The conductivity would be 31% higher without four-phonon scattering, and 4% lower in the relaxation-time approximation.", "Our own correction for the longest sound waves, which phono3py's mesh samples poorly, gives 5% of the conductivity.", "A separate calculation of its harmonic spectrum, by frozen waves, found no imaginary mode at its own wavevectors.", "The remaining notes are on the crystal's structure and ground state.", "Another structure of this formula, a measured one (COD 1539076) in space group P6_3/mmc, lies 34 meV per atom below the crystal."]}, "run_times": {"this_property": ["Drawing of randomly displaced supercells: 1 s on 4 vCPUs (AMD EPYC).", "r²SCAN single point, 76 runs: from 13 s (18 atoms, 45 k-points) to 1.8 min (30 atoms, 80 k-points) on 16 vCPUs (AMD EPYC), summing to 48 min.", "r²SCAN single point, 6 runs: from 48 s (21 atoms, 3×3×3 k-mesh) to 59 s (18 atoms, 36 k-points) on 4 vCPUs (AMD EPYC), summing to 5.2 min.", "phono3py and FourPhonon, phonon Boltzmann transport with three-phonon scattering and randomly sampled four-phonon processes, after a fit of force constants to given forces (3 atoms, 5,625 three-phonon q-points): 5.7 min on 16 vCPUs (AMD EPYC).", "Together these used 15 vCPU-hours."]}}